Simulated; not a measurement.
{"formula": "Ba2Ga3Al5", "space_group": "P-4m2", "property": "optical response and colour of a metal", "method": {"name": "r²SCAN", "program": "dft", "known_error": "In our tests on 21 metals, its reflectance near 633 nm missed the measured one by 4 percentage points in the median, but by 19 to 28 in copper, TiN and AuAl₂, and in an earlier test by 38 in VN."}, "notes": ["The spectrum is that of independent particles, without local fields or spin–orbit coupling. The free electrons' damping isn't calculated, but taken as 0.1 eV. The transitions between bands are smeared by 0.1 eV, and their lifetimes, which would smooth peaks and dips, are left out.", "A reflectance is a flat surface's at normal incidence, and the colour is that of its mirror reflection in daylight. They and ε are means over polarisations. The film is free-standing and has that mean ε, and the sunlight is AM1.5G. The sphere is far smaller than the wavelength, and a value for a range is a mean over photon energy.", "The lowest plasmon is taken as the first energy at which ε₁ rises through zero with an ε₂ under 2, or under 5 if that zero is sharp. The strongest peak of energy loss can lie far higher. Over 8 eV ε₁ often grazes zero, so the plasmon can be many eV wide, and another zero could have counted. Its energy hasn't been tested against measurement."], "structure": {"cell": {"a": 4.548, "c": 11.107}, "sites": [["Ba", "2g", 0, 0.5, 0.2452], ["Ga", "1a", 0, 0, 0], ["Ga", "2g", 0, 0.5, 0.8718], ["Al", "1b", 0.5, 0.5, 0], ["Al", "1c", 0.5, 0.5, 0.5], ["Al", "1d", 0, 0, 0.5], ["Al", "2g", 0, 0.5, 0.6336]], "relaxed_in": "r²SCAN", "starting_structure": "a calculated one from the Alexandria database"}, "values": {"unscreened_plasma_energy_of_free_electrons_eV": 3.61, "least_unscreened_plasma_energy_over_polarisations_eV": 1.85, "polarisation_of_plasmon_and_onset": "across c", "lowest_plasmon_eV": 12.0, "interband_onset_eV": null, "reflectance_percent": {"450 nm": 65, "550 nm": 61, "633 nm": 59, "650 nm": 58}, "permittivity_at_633_nm": {"ε1": 7.0, "ε2": 33}, "interband_ε2": {"0.5 eV": 29, "0.75 eV": 31, "1 eV": 24, "1.25 eV": 22, "1.5 eV": 23, "2 eV": 33, "3 eV": 17, "5 eV": 4.4}, "colour_CIELAB": {"L*": 83, "a*": -1, "b*": -3, "C*": 3}, "sunlight_absorbed_by_an_opaque_piece_percent": 40, "daylight_through_a_10_nm_film_percent": 13, "width_of_hyperbolic_range_eV": 0.03, "absorption_of_a_small_sphere_in_water_um2_per_um3": {"400 to 700 nm": 10, "700 to 1350 nm": 4.7}, "mean_interband_ε2_from_800_to_2500_nm": 26}, "ground_state": {"method": "r²SCAN", "program": "dft", "energy_above_hull_meV_per_atom": 24, "magnetic_order": "none"}, "notes_on_the_results": {"notes": ["The free electrons' plasma energy is 3.61 eV (4.2 across c and 1.8 along c). The plasmon is given for light polarised across c, where the crystal conducts best. That polarisation's ε₁ first rises through zero at 1.27 eV, but with an ε₂ of 21 that is too damped to count as a plasmon. The lowest zero that is sharp, or has little loss, is the plasmon at 12.00 eV.", "Up to 8 eV, the mean ε₂ of the transitions between bands has a local peak of 33 at 2.0 eV. For light polarised across c, the ε₂ of the transitions between bands is already over 1 at 0.3 eV, the lowest energy that is looked at, so no onset is given. A clear window, in which it stays under 1 just above the plasmon, is looked for only where the plasmon lies under 5 eV.", "The absorption of a small sphere of it in water has no strong, clear peak between 0.5 and 5 eV, but rises to 96 μm² per μm³ by 5 eV. The sphere's plasmon needs ε₁ near −3.5 and a small ε₂.", "From 0.42 eV to 1.26 eV, ε₁ is negative for one polarisation and positive for another, and that is the widest of several such stretches. But to count as hyperbolic it has to be larger in size than ε₂ in both, and no such range is 0.05 eV wide. Within that stretch it comes nearest at 0.59 eV, where ε is −46 + 43i across c and 22 + 21i along c.", "The remaining notes are on the crystal's structure and ground state.", "Another structure of this formula, one from Alexandria in space group Ibam, lies 17 meV per atom below the crystal."]}, "run_times": {"this_property": ["r²SCAN single point with independent-particle optics (10 atoms, 256 k-points, 128-point k-mesh for the optics, 113 bands, k·p interpolation between the k-points): 75 s on 4 vCPUs (AMD EPYC)."]}}